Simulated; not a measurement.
{"formula": "YW2MoO8", "space_group": "P2/c", "property": "band gap", "method": {"name": "HSE06, without phonons or spin–orbit coupling", "program": "dft", "known_error": "In our one test on a magnet of a 4d or 5d metal HSE06's gap was about 2 eV wider than the measured one, and in 44 magnetic insulators of 3d metals it missed by 0.7 eV on average."}, "notes": ["Those differ slightly, which adds to the error of any difference between the runs, and can by itself fail a check.", "Whether the gap is direct is judged in the zone of the magnetic cell, which is twice as large as the crystal's primitive cell and folds its bands.", "Spin–orbit coupling, which is left out, may change this gap.", "An atomic sphere holds only a third to three quarters of a 4d or 5d ion's spin.", "The remaining notes are on the crystal's structure and ground state.", "The gap in r²SCAN+U may be too narrow, but a U on Mo or W can also open a gap in a crystal that is really a metal.", "The magnetic orders were compared without spin–orbit coupling, which is strong on W, and can change which is lowest.", "r²SCAN+U can choose the wrong magnetic order, or give one to a crystal that really has none."], "caution": "Some of these results are doubtful; see the notes after them.", "values": {"band_gap_eV": 1.55, "gap_type": "direct", "least_direct_gap_eV": 1.55, "band_gap_with_spin_orbit_eV": null, "sizes_of_the_largest_moments_within_atomic_spheres_μB": {"Mo": 1.66, "W": 0.39}}, "structure": {"cell": {"a": 5.288, "b": 5.681, "c": 10.953, "beta": 116.24}, "sites": [["Y", "2e", 0, 0.1771, 0.25], ["W", "4g", 0.2418, 0.3391, 0.9959], ["Mo", "2f", 0.5, 0.834, 0.25], ["O", "4g", 0.1699, 0.3991, 0.6131], ["O", "4g", 0.2487, 0.1208, 0.1239], ["O", "4g", 0.271, 0.1363, 0.8631], ["O", "4g", 0.3282, 0.3861, 0.4073]], "relaxed_in": "r²SCAN+U (U = 3 eV on W and 2.7 eV on Mo)", "starting_structure": "a calculated one from the Materials Project"}, "ground_state": {"method": "r²SCAN+U", "program": "dft", "energy_above_hull_meV_per_atom": 63, "band_gap_eV": 1.74, "band_gap_with_spin_orbit_eV": 1.7, "magnetic_order": "antiferromagnetic", "kind_of_order_is_decided_in_this_method": false}, "notes_on_the_results": {"notes": ["HSE06 can hold up moments and open a false gap in a compound of a 4d or 5d metal that is really a metal, as many ruthenates and molybdates are.", "HSE06 with spin–orbit coupling isn't set up here for magnets. The change that the coupling makes in r²SCAN+U would leave a gap of 1.52 eV, but what it does to this partly filled shell there needn't hold in HSE06.", "The remaining notes are on the crystal's structure and ground state.", "Learned potentials relaxed some other structures of this formula and put them higher, and DFT didn't calculate them, so one may still be lower.", "A U works against bonds between atoms of Mo or W, and favours moments in their place. In this crystal, atoms of Mo or W have moments, and their polyhedra share edges or faces. Not all such neighbours really bond. But if these do, their moments, their couplings and the gap may be false, and a form with shorter bonds may be more stable. An oxide may also seem much more stable than it is: of 36 with such moments, the U lowered the energy above the hull in 28, and by over 100 meV per atom in 11."]}, "run_times": {"this_property": ["HSE06 single point with band energies (48 atoms, 12 k-points, bands at 5 k-points, spin-polarised): 2.2 min on 32 vCPUs (AMD EPYC).", "PBEsol+U single point, 2 runs (48 atoms, 9 k-points, spin-polarised): 24 to 25 s each on 4 vCPUs (AMD EPYC).", "PBEsol+U search for the lowest filling of the orbitals (48 atoms, 9 k-points, spin-polarised, light settings): 1.9 min on 16 vCPUs (AMD EPYC).", "HSE06 single point with band energies (48 atoms, 12 k-points, bands at 5 k-points, spin-polarised): 11 min on 32 vCPUs (AMD EPYC).", "Together these used 7.6 vCPU-hours."]}}